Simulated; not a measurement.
{"title": "A matched pair for the selective deposition of Mo: MoCl₅, with aniline as the inhibitor, on oxidised Ru and on SiO₂", "precursor": "MoCl₅ [molybdenum pentachloride]", "inhibitor": "aniline", "co-reactant": "H₂ [hydrogen]", "series": ["Selective deposition: MoCl₅ [molybdenum pentachloride], after aniline, on two surfaces. The first is each member in turn, and the second is amorphous SiO₂ with 4.1 OH per nm²", "Selective deposition: MoCl₅ [molybdenum pentachloride], after each inhibitor, on two surfaces. The first is a disordered RuO₂ layer on Ru(0001), with 3.8 OH per nm² (a model of ruthenium's native oxide), and the second is amorphous SiO₂ with 4.1 OH per nm²"], "method": "Plane-wave PAW DFT, on periodic slabs. Learned potentials quenched any glass and proposed the poses and paths, and r²SCAN+rVV10 refined the lowest, so it gives the structures, bond lengths and charges. The other functionals' energies are single points on those structures, with hybrids only where the slab has a gap. A lower pose or path may exist, and only a few sorts of first reaction were searched. On a layer those were up to three sorts at what is left of the surface, and one attack on the inhibitor.", "known_errors": "Such calculations failed our test of whether they predict a measured selectivity. A kinetic rule, which we fixed beforehand, turned their energies into a call of growth on one surface, on the other, or with no selectivity. It was right for 22 of 50 published cases (44%), where always saying “no selectivity” is right for 25. Of the 25 selective cases it got 6 and had 3 backwards, and it called 9 of the other 25 selective. Where all the functionals agreed it was right for 19 of 38. On 24 further cases it got 11, as does that same guess. This tests the slabs, the energies and that rule together, and says nothing of any one energy's accuracy. The simpler comparisons of rates that are given here weren't tested themselves, and neither they nor the methods' agreement should be read as a forecast of whether or where a film grows. Each surface is one small, ideal patch, which is taken to stay as it is. A rate is that of the most reactive site that was found, however scarce, so a face with few such sites can seem as reactive as one with many. Steps, grain boundaries, dirt, later reactions, the precursor's decomposition in the gas and the growth of nuclei are left out, so a ratio of first steps' rates isn't a film's selectivity. This method's transition states missed our check against measurements: r²SCAN+rVV10 put 18 of 19, mostly of small molecules on silicon and metals, lower against the gas than experiments do, and was off by 0.38 eV on average (76% of their mean size, or 3.7 decades in a rate at 250 °C), and rev-vdW-DF2 by 0.30 eV (59%). A second check judged r²SCAN+rVV10's mean errors by pass marks that we fixed beforehand. Its measurements are mostly of small molecules, and its desorptions mostly of weakly bound ones, near 200 K. The 55 free-energy barriers to desorption from metals were 22% off, mostly too high, which passes, but is no better than guessing one value for all (rev-vdW-DF2 was 30% off, mostly too low, and misses). Without Au and Ag r²SCAN+rVV10's error is 32%, which would miss. The 31 on bare oxides and graphite were 18% off, which passes (rev-vdW-DF2 was 29% off, and misses). The 20 prefactors of desorption were 1.5 decades off, mostly too high, which only just passes, but is no better than guessing one value for all. The 16 free-energy barriers to a first reaction on metals were 26% off, mostly too low, which misses (rev-vdW-DF2 was 26% off, mostly too low, and misses). The 14 free-energy barriers to a layer's decomposition on metals were 51% off, mostly too high, which misses, and is no better than guessing one value for all (rev-vdW-DF2 was 50% off, and misses). The worst was four times too high, in a perfect layer that left its fragments no free site, and 3 more layers gave no value. The 10 chances that a precursor reacts at a collision were 4.2 decades off, too high in 8, which misses, and is no better than guessing one value for all (rev-vdW-DF2 was 4.0 decades off, too high in 8, and misses). About half of those references are our estimates from the dose that saturates a face, whereas the calculation is for its best site. The 12 chances that H₂ or CH₄ reacts at a collision with a metal were 1.6 decades off, too high in 12, which passes (rev-vdW-DF2 was 1.0 decades off, too high in 10, and passes). The 43 full layers' densities were 27% off, which misses. On metals the outcome was right for 42 of 43 molecules that react on heating, and 18 of 27 that leave whole, which misses. Another 5 of its slowest cases hadn't ended. No rate was checked for a precursor of Mo, Ru or Hf, on a native oxide, or for any precursor on a layer. The SiO₂ slab isn't in its lowest form. The values here count from the slab as it was prepared, unless they say otherwise.", "definitions": "Energies are electronic ones, in eV, with no zero-point term. A binding energy, a top and a reaction energy count from the surface and the molecule apart, and are negative where they lie lower. A reaction's top is its highest saddle, or what stands in for one, and its products may lie higher still. Its barrier is that top above the whole molecule's bound state, as it's given. No barrier was searched between that state and the gas or a path's start, so the desorption barrier is taken as the binding's size. A reaction's values are those of the site where its path was followed, and its product may lie lower at another. A table of the fastest reaction's rates takes each method's own fastest at each temperature. But on a layer each reaction's way in from the gas was followed too, and gives the top where it's the harder step. A layer's loss counts from the intact layer, with any co-reactant apart. It's that of one of the better-held molecules, so a weaker one may go sooner, and the last ones later. A method that has no value for it is given r²SCAN+rVV10's in the fates. Those and the uptakes are a freshly dosed layer's, before any co-reactant. A star marks what is bound to the surface, and ·H a molecule or ligand that has taken up a hydrogen.", "rates": {"about": "Rates are by transition-state theory, from each named method's energies on r²SCAN+rVV10's structures, with a value for each temperature. The spread is the range of the methods' logarithms. rev-vdW-DF2 and optB88-vdW are close kin, so their agreement shows little. Gases are ideal, with their translation, rigid rotation, symmetry number and spin. Calculated vibrations are r²SCAN+rVV10's harmonic ones, of the whole molecule and of the surface's light atoms that it engages. A small imaginary one counts as real, and any under 50 cm⁻¹ is raised to that. Vibrations from the clean face are r²SCAN+rVV10's harmonic ones for the same sort of state without the inhibitor, so they leave out any entropy that crowding takes. Estimated vibrations come from a rule of ours, which turns a gas's rigid motions into soft vibrations and is fitted to calculated ones, so their prefactors are only typical ones. On 919 calculated states, most of them outside that fit, it misses the free energy's thermal part by 12% on average (about 13-fold in a rate at 280 °C), and by far more with bulky ligands, so it's shifted to match a like calculated state where there is one. Every site is taken to cover 0.2 nm², to match the calculated one, to ignore its neighbours and to trap each molecule that strikes it while it's empty. Desorption follows from that by detailed balance. “At once” marks a constant over kT/h, about 10¹³ s⁻¹, where this theory fails and no spread is given. A reaction's rate is how fast an unreacted site is converted for good, if that were its only reaction. A product can fall back until its by-product leaves, or until a further step uses it up, which is assumed to take a second. Only the time that a site spends unreacted is counted, so a rate can exceed that step's. A layer's group that leaves as a molecule counts as lost only once it's in the gas. The rate includes the wait for a molecule, so it can't exceed the collisions, and methods that all reach that limit may still differ on the barrier. Tunnelling, other conformers and a weakly bound molecule's free gliding are left out, so the spread isn't the whole error. These are single steps on an ideal face, and not rates of growth.", "celsius": [250, 400, 550], "pressures_Pa": {"precursor": 10, "inhibitor": 100, "co-reactant": 100}}, "surfaces": {"oxidised Ru": {"is": "a disordered RuO₂ layer on Ru(0001), with 3.8 OH per nm² (a model of ruthenium's native oxide)", "note": "This is one patch of 1.6 nm², whose sites differ from each other and from other patches', and it has many forms of much the same energy. Its thickness and oxygen content were set, and not calculated. In r²SCAN+rVV10 some of its Ru have weak moments, which weren't checked against a measurement.", "work_function_eV": {"r²SCAN+rVV10": 5.54}}, "SiO₂": {"is": "amorphous SiO₂ with 4.1 OH per nm²", "note": "This is one patch of 1.5 nm² of one glass, whose sites differ from each other and from other patches'. It has strained small rings, and hollows about 5 Å deep.", "slab's_band_edges_from_the_vacuum_eV": {"r²SCAN+rVV10": {"highest_filled": -8.15, "lowest_empty": -1.93}, "HSE06-D3(BJ)": {"highest_filled": -9.09, "lowest_empty": -1.75}}}}, "precursor_on_the_clean_surfaces": {"oxidised Ru": {"cell": "1.57 nm², 132 atoms before the gas, 1×1 k-points and 540 eV", "doubts": ["Some of these results are doubtful; see the notes after them."], "whole_molecule": {"held_by": "1 bond between its Mo and the face's O, 2 bonds between its Cl and the face's Ru and 1 hydrogen bond between its Cl and the face's H", "shortest_distances_Å": {"its Mo to the face's O": 1.87, "its Cl to the face's Ru": 2.32, "its Cl to the face's H": 2.2}, "its_most_stretched_bond": "Mo–Cl, by 16%", "bader_charge_of_the_bound_molecule_e": -0.17, "binding_energy_eV": {"r²SCAN+rVV10": -2.69, "rev-vdW-DF2": -2.16, "optB88-vdW": -2.38, "spread": "0.53 eV (20%)"}, "vibrations": "calculated", "desorption": {"log10_prefactor_per_second_at_400_C": 18.1, "log10_rate_constant_per_second": {"r²SCAN+rVV10": [-6.6, -1.1, 2.4], "rev-vdW-DF2": [-1.5, 2.9, 5.7], "optB88-vdW": [-3.6, 1.3]}}}, "fastest_reaction_by_r²SCAN+rVV10_at_400_C": {"equation": "MoCl₅ → MoCl₄* + Cl*", "doubts": ["Some of these results are doubtful; see the notes after them."], "sort": "scission of its Mo–Cl bond", "lengths_at_its_top_Å": {"Mo–Cl, parting": 3.28}, "bader_charge_of_the_gas's_atoms_at_its_end_e": -0.11, "reaction_energy_eV": {"r²SCAN+rVV10": -2.77, "rev-vdW-DF2": -2.17, "optB88-vdW": -2.41, "spread": "0.60 eV (22%)"}, "vibrations": "calculated", "log10_prefactor_per_second_at_400_C": 12.3, "notes_on_the_results": {"doubts": ["By r²SCAN+rVV10 at 400 °C its product mostly falls back, so its rate rests on the assumed further step, and would be higher if that is quicker.", "Another proposed path, which might be lower, came to nothing in DFT."]}}, "notes_on_the_results": {"doubts": ["The face has rearranged under the bound molecule, in that 1 of its Ru–O bonds parted. The binding includes that, and no barrier to it was searched for.", "In r²SCAN+rVV10 the sizes of the face's moments grow by 3 μB in all under the bound molecule, and the binding includes that change."]}}, "SiO₂": {"cell": "1.45 nm², 101 atoms before the gas, 1×1 k-points and 540 eV", "whole_molecule": {"held_by": "1 bond between its Mo and the face's O and 1 hydrogen bond between its Cl and the face's H", "shortest_distances_Å": {"its Mo to the face's O": 2.28, "its Cl to the face's H": 2.11}, "bader_charge_of_the_bound_molecule_e": -0.04, "binding_energy_eV": {"r²SCAN+rVV10": -1.08, "rev-vdW-DF2": -0.9, "optB88-vdW": -1.18, "HSE06-D3(BJ)": -1.15, "spread": "0.28 eV (26%)"}, "vibrations": "calculated", "desorption": {"log10_prefactor_per_second_at_400_C": 17.6, "log10_rate_constant_per_second": {"r²SCAN+rVV10": [8.3, 10.4, 11.7], "rev-vdW-DF2": [10.0, 11.7, 12.8], "optB88-vdW": [7.4, 9.7, 11.1], "HSE06-D3(BJ)": [7.6, 9.9, 11.3], "spread": [2.6, 2.0, 1.7]}}}, "fastest_reaction_by_r²SCAN+rVV10_at_400_C": {"equation": "O–H* + MoCl₅ → O–MoCl₄* + HCl", "doubts": ["Some of these results are doubtful; see the notes after them."], "sort": "exchange of its Cl with the face's O–H", "lengths_at_its_top_Å": {"O–H, parting": 1.83, "H–Cl, forming": 1.31, "Mo–O, forming": 1.96}, "reaction_energy_with_the_by_product_in_the_gas_eV": {"r²SCAN+rVV10": -0.2, "rev-vdW-DF2": -0.15, "optB88-vdW": -0.4, "HSE06-D3(BJ)": -0.35, "spread": "0.25 eV (125%)"}, "the_same_with_the_product_settled_to_a_lower_form_which_the_rates_do_not_use_eV": {"r²SCAN+rVV10": -0.67, "rev-vdW-DF2": -0.5, "optB88-vdW": -0.65, "HSE06-D3(BJ)": -0.72, "spread": "0.22 eV (33%)"}, "desorption_barrier_of_the_by_product_eV": {"r²SCAN+rVV10": 0.34, "rev-vdW-DF2": 0.31, "optB88-vdW": 0.4, "HSE06-D3(BJ)": 0.37, "spread": "0.09 eV (26%)"}, "vibrations": "calculated", "log10_prefactor_per_second_at_400_C": 13.3, "notes_on_the_results": {"doubts": ["Another proposed path, which might be lower, came to nothing in DFT."]}}, "other_reactions": [{"equation": "MoCl₅ → MoCl₄* + Cl*", "no_result": "DFT followed it, but its top, its product or its rate was unsound, so its values are left out. As calculated it wasn't clearly faster than those that are given, though it might be."}]}}, "inhibitor_on_the_clean_surfaces": {"oxidised Ru": {"cell": "1.57 nm², 132 atoms before the gas, 1×1 k-points and 540 eV", "whole_molecule": {"held_by": "1 bond between its N and the face's Ru and 2 hydrogen bonds between its H and the face's O", "shortest_distances_Å": {"its N to the face's Ru": 2.12, "its H to the face's O": 1.83}, "its_most_stretched_bond": "N–C, by 3%", "bader_charge_of_the_bound_molecule_e": 0.29, "binding_energy_eV": {"r²SCAN+rVV10": -1.9, "rev-vdW-DF2": -1.52, "optB88-vdW": -1.77, "spread": "0.38 eV (20%)"}, "vibrations": "calculated", "desorption": {"log10_prefactor_per_second_at_400_C": 18.2, "log10_rate_constant_per_second": {"r²SCAN+rVV10": [1.4, 5.1, 7.5], "rev-vdW-DF2": [5.0, 7.9, 9.8], "optB88-vdW": [2.5, 6.0, 8.2], "spread": [3.6, 2.8, 2.3]}}}, "fastest_reaction_by_r²SCAN+rVV10_at_400_C": {"equation": "OH* + aniline → NHPh* + H₂O", "sort": "condensation of its N–H with the face's O–H group", "desorption_barrier_of_the_by_product_eV": {"r²SCAN+rVV10": 0.97, "rev-vdW-DF2": 0.82, "optB88-vdW": 0.84, "spread": "0.15 eV (15%)"}, "vibrations": "calculated", "notes_on_the_results": {"doubts": ["Its energy rises all the way to its products, with no transition state.", "A path with a saddle 0.39 eV lower was passed over, for its poorer product or its other stages."]}}, "other_reactions": [{"equation": "aniline → NHPh* + H*, by N–H scission", "no_result": "DFT followed it, but its top, its product or its rate was unsound, so its values are left out. As calculated it wasn't clearly faster than those that are given, though it might be."}]}, "SiO₂": {"cell": "1.45 nm², 101 atoms before the gas, 1×1 k-points and 540 eV", "whole_molecule": {"held_by": "1 hydrogen bond between its N and the face's H", "shortest_distances_Å": {"its N to the face's H": 1.73}, "bader_charge_of_the_bound_molecule_e": 0.11, "binding_energy_eV": {"r²SCAN+rVV10": -1.13, "rev-vdW-DF2": -1.03, "optB88-vdW": -1.3, "HSE06-D3(BJ)": -1.16, "ωB97M-V": -1.17, "spread": "0.27 eV (24%)"}, "vibrations": "calculated", "desorption": {"log10_prefactor_per_second_at_400_C": 17.1, "log10_rate_constant_per_second": {"r²SCAN+rVV10": [7.5, 9.6, 11.0], "rev-vdW-DF2": [8.5, 10.4, 11.6], "optB88-vdW": [5.8, 8.4, 9.9], "HSE06-D3(BJ)": [7.2, 9.4, 10.8], "ωB97M-V": [7.1, 9.4, 10.8], "spread": [2.7, 2.0, 1.7]}}}, "fastest_reaction_by_r²SCAN+rVV10_at_400_C": {"equation": "OH* + aniline → NHPh* + H₂O", "doubts": ["Some of these results are doubtful; see the notes after them."], "sort": "condensation of its N–H with the face's O–H group", "lengths_at_its_top_Å": {"N–H, parting": 1.34, "O–H, parting": 1.34, "Si–N, forming": 1.85, "H–O, forming": 1.18}, "desorption_barrier_of_the_by_product_eV": {"r²SCAN+rVV10": 0.5, "rev-vdW-DF2": 0.38, "optB88-vdW": 0.46, "HSE06-D3(BJ)": 0.39, "ωB97M-V": 0.47, "spread": "0.12 eV (24%)"}, "vibrations": "calculated", "log10_prefactor_per_second_at_400_C": 11.8, "notes_on_the_results": {"doubts": ["An approximate top stands in for its transition state, so its rate is rough.", "Its top is a saddle that a separate search of ours found, and wasn't converged again here."]}}, "other_reactions": [{"equation": "aniline → NHPh* + H*, by N–H scission, opening one of the face's Si–O bonds", "r²SCAN+rVV10": {"reaction_energy_eV": -0.46}, "notes_on_the_results": {"doubts": ["At 400 °C its product mostly falls back."]}}]}}, "inhibitor_layers": {"oxidised Ru": {"form": "a layer of C₆H₆N from aniline, held by N–Ru bonds, in place of some of the face's OH (aniline + OH* → C₆H₆N* + H₂O)", "doubts": ["Some of these results are doubtful; see the notes after them."], "molecules_in_the_cell": 6, "molecules_per_nm2": 3.8, "height_Å": 4.5, "bonds_to_the_face": {"N–Ru": {"for_each_molecule": 1.8, "mean_Å": 2.09}}, "hydrogen_bonds": {"its N–H to the face's O": {"for_each_molecule": 0.3, "mean_Å": 2.11}}, "share_of_the_face_hidden_from_above": 0.87, "widest_opening_from_above_Å": 1.6, "widest_opening_with_one_missing_Å": 3.6, "energy_of_adding_the_first_eV": {"r²SCAN+rVV10": -0.81, "rev-vdW-DF2": -0.76, "optB88-vdW": -0.82, "spread": "0.06 eV (7%)"}, "loss_by_H₂": {"equation": "C₆H₆N* + H₂ → aniline + H*", "reaction_energy_with_the_by_product_in_the_gas_eV": {"r²SCAN+rVV10": 0.75, "rev-vdW-DF2": 0.72, "optB88-vdW": 0.92, "spread": "0.20 eV (27%)"}, "vibrations": "calculated", "log10_rate_per_molecule_per_second": {"r²SCAN+rVV10": [-1.3, -0.3, 0.4], "rev-vdW-DF2": [-2.2, -1.0, -0.2], "optB88-vdW": [-2.5, -1.2, -0.4], "spread": [1.2, 0.9, 0.8]}}, "notes_on_the_results": {"doubts": ["Its first molecule's energy is -0.81 eV in r²SCAN+rVV10, where the separate calculation of its reactions on the clean face gave -0.07, at another site or in another pose or cell.", "The layer with a hole lies 0.3 eV above the best packing of as many molecules, and one of its face's atoms is 1.0 Å from its place on the clean face. So the hole may be more reactive than a site that was never filled.", "The program warned of the cell with 5 molecules (changed spin)."]}}, "SiO₂": {"form": "a layer of C₆H₆N from aniline, held by N–Si bonds, in place of some of the face's OH (aniline + OH* → C₆H₆N* + H₂O)", "molecules_in_the_cell": 5, "molecules_per_nm2": 3.4, "height_Å": 3.9, "bonds_to_the_face": {"N–Si": {"mean_Å": 1.7}}, "hydrogen_bonds": {"the face's O–H to its N": {"for_each_molecule": 0.2, "mean_Å": 1.78}, "its N–H to the face's O": {"for_each_molecule": 0.2, "mean_Å": 2.17}}, "share_of_the_face_hidden_from_above": 0.81, "widest_opening_from_above_Å": 3.2, "energy_of_adding_the_first_eV": {"r²SCAN+rVV10": 0.11, "rev-vdW-DF2": 0.12, "optB88-vdW": -0.07, "HSE06-D3(BJ)": -0.05, "ωB97M-V": 0.0, "spread": "0.19 eV (173%)"}, "notes_on_the_results": {"doubts": ["By r²SCAN+rVV10 this form wouldn't be taken up in 100 s at 100 Pa and then stay for a second, between 100 and 300 °C, so the layer may not form.", "At 200 °C, with the inhibitor at 100 Pa and what it gives off at 0.1 Pa, this layer's free energy is about 0.4 eV a cell above that of a layer of 1 molecule, by r²SCAN+rVV10 and a lone molecule's thermal terms. So it would fill only with more of the inhibitor, or less of that gas."]}}}, "precursor_on_a_full_layer": {"oxidised Ru": {"cell": "1.57 nm², with 198 atoms in the slab and its layer, 1×1 k-points and a cutoff of 540 eV", "doubts": ["Some of these results are doubtful; see the notes after them."], "whole_molecule": {"held_by": "the charge that it has traded with the surface, with no bond or hydrogen bond, going by distances", "shortest_distances_Å": {"its Cl to an inhibitor's H": 2.58}, "height_of_its_Mo_above_the_undisturbed_layer's_highest_heavy_atom_Å": 1.3, "bader_charge_of_the_bound_molecule_e": -0.61, "binding_energy_eV": {"r²SCAN+rVV10": -1.12, "rev-vdW-DF2": -0.88, "optB88-vdW": -1.12, "spread": "0.24 eV (21%)"}, "vibrations": "estimated", "desorption": {"log10_prefactor_per_second_at_400_C": 16.8, "log10_rate_constant_per_second": {"r²SCAN+rVV10": [7.4, 9.5, 10.8], "rev-vdW-DF2": [9.7, 11.3, 12.3], "optB88-vdW": [7.4, 9.6, 10.9], "spread": [2.3, 1.8, 1.5]}}}, "notes_on_the_results": {"doubts": ["The bound precursor is partly or wholly an ion, with no bond to the face or the layer. Such ions repel, so this binding holds only for about one to a cell, and doesn't show that they would fill the sites. No hybrid checked that transfer of charge, which semilocal functionals tend to overstate."]}}, "SiO₂": "It wasn't calculated, since this layer isn't shown to stay at any of these temperatures, by any of the methods."}, "precursor_on_a_layer_with_one_molecule_missing": {"oxidised Ru": {"cell": "1.57 nm², with 187 atoms in the slab and its layer, 1×1 k-points and a cutoff of 540 eV", "not_searched": ["No further reaction was searched, since in the learned potential the precursor reacts freely with the face itself."], "whole_molecule": {"held_by": "bonding of its Cl to the face's Ru and hydrogen bonding of its Cl to an inhibitor's H", "shortest_distances_Å": {"its Cl to an inhibitor's H": 2.26, "its Cl to the face's Ru": 2.56}, "height_of_its_Mo_above_the_undisturbed_layer's_highest_heavy_atom_Å": -2.1, "bader_charge_of_the_bound_molecule_e": -0.65, "binding_energy_eV": {"r²SCAN+rVV10": -1.62, "rev-vdW-DF2": -1.11, "optB88-vdW": -1.5, "spread": "0.51 eV (31%)"}, "vibrations": "estimated", "desorption": {"log10_prefactor_per_second_at_400_C": 19.0, "log10_rate_constant_per_second": {"r²SCAN+rVV10": [3.9, 7.3, 9.4], "rev-vdW-DF2": [8.9, 11.1, 12.6], "optB88-vdW": [5.1, 8.2, 10.2], "spread": [5.0, 3.8, 3.2]}}}}, "SiO₂": "It wasn't calculated, since this layer isn't shown to stay at any of these temperatures, by any of the methods."}, "comparison": {"about": "These are calculated steps on ideal slabs, and no forecast of whether or where a film grows, even where the methods agree. A rule that we built on such steps called 22 of 50 published cases of selective deposition rightly (44%), where always saying “no selectivity” gets 25. What follows comes from the same states as the rates above. The precursor's uptake is how often an empty site gains it for at least a second. Where the bound molecule stays that long, every collision is assumed to count, less any that a calculated saddle before that state turns back. Otherwise it's the collisions times the chance of its likeliest reaction that leaves its central atom there. It has a range where a product can fall back or carry that atom off, or where the whole molecule, if it ignored its neighbours, would fill most sites but leaves within a second, as the further step that uses that state up takes a second or no time. Where r²SCAN+rVV10 has a by-product leave within that second, its calculated exit is the further step, and gives no range. By our own criterion the inhibitor stays where a lone molecule takes the layer's form within 100 s at 100 Pa, and then can't return to the gas within a second. A form that loses an H to a metal, or an acidic one to a bare metallic nitride's N or a metal's adsorbed O (whose hop to the metal is assumed), stays instead unless it's over 0.2 eV uphill in free energy, with that H adsorbed or gone as H₂ at 0.1 Pa, and always where we lack the H's energy. The layer is then taken to be complete, unless heat removes one of its molecules, or takes one over the top of a scission on a metal (other than a β hydrogen's), within a second, which may only thin it, and the precursor then has no rate. Nor has it where a form that wouldn't last crosses such a top, or loses one of two fragments other than H, sooner than it returns to the gas. Otherwise, where no form stays the surface is taken to be clean, though a few molecules may still break there, and where only another form does, whose layer wasn't calculated, the precursor has no rate. A layer is full by our own cut-off on what a further molecule gains, and a missing molecule's site is as it was before the inhibitor came. Further bonds, cross-links and reactions of a molecule's leftover ligands are left out, and only a few sorts of loss were searched. A form that has given off a by-product is assumed not to return, though on a hydroxylated oxide it might, by taking a neighbouring OH's proton.", "the_inhibitor's_fate": {"oxidised Ru": {"note": "These leave out its decomposition, which has no calculated rate.", "r²SCAN+rVV10": ["stays unless it decomposes", "stays unless it decomposes", "stays unless it decomposes"], "rev-vdW-DF2": ["stays unless it decomposes", "stays unless it decomposes", "stays unless it decomposes"], "optB88-vdW": ["stays unless it decomposes", "stays unless it decomposes", "stays unless it decomposes"]}, "SiO₂": {"r²SCAN+rVV10": ["reacts too slowly to stay", "reacts too slowly to stay", "reacts too slowly to stay"], "rev-vdW-DF2": ["reacts too slowly to stay", "reacts too slowly to stay", "reacts too slowly to stay"], "optB88-vdW": ["reacts too slowly to stay", "reacts too slowly to stay", "reacts too slowly to stay"], "HSE06-D3(BJ)": ["reacts too slowly to stay", "reacts too slowly to stay", "reacts too slowly to stay"], "ωB97M-V": ["reacts too slowly to stay", "reacts too slowly to stay", "reacts too slowly to stay"]}}, "log10_of_the_precursor's_uptake_on_oxidised Ru_over_that_on_SiO₂": {"without the inhibitor": {"r²SCAN+rVV10": [1.0, 1.8, "0.1 to 2.2"], "rev-vdW-DF2": [2.0, "-0.5 to 2.5", "-3.0 to 2.8"], "optB88-vdW": [0.0, "-0.8 to 0.4", "-3.3 to 1.0"], "spread": [2.0, 2.6, 3.4]}}, "at_400_C": {"the inhibitor": "By r²SCAN+rVV10, on oxidised Ru the inhibitor stays unless it decomposes, and on SiO₂ it reacts too slowly to stay. On oxidised Ru H₂ removes a better-held molecule of the layer in very roughly 10^0 s (C₆H₆N* + H₂ → aniline + H*, +0.8 eV). What that leaves can differ from the calculated gap. On oxidised Ru no rate is given for the layer's loss by heat. On SiO₂ the inhibitor would react in about 10^3.9 s, so a longer dose or a slightly lower barrier would leave some of it. On SiO₂ the inhibitor's own barrier is rough, as its top is no saddle.", "without the inhibitor": "By r²SCAN+rVV10, on oxidised Ru the precursor binds by 2.7 eV and stays, and is assumed to be taken up at every collision, which is an upper limit, as any barrier on its way in is left out. On oxidised Ru the face has to rearrange to reach its bound state. On SiO₂ the precursor is taken up by reacting (O–H* + MoCl₅ → O–MoCl₄* + HCl), at about 10^2 s⁻¹. On SiO₂ that reaction may have an easier way than the one that is given, so the rate may be too low. Its calculated uptake is at least tenfold faster on oxidised Ru by r²SCAN+rVV10, but left undecided between the two by rev-vdW-DF2, but within tenfold on the two by optB88-vdW. It's over 1 s⁻¹ on both by all 3 methods."}}, "run_times": {"about": "Measured hours of all the calculations that this pair draws on, most of which other records share. A card is a GPU.", "programs": ["dft", "dft", "PET-MAD-S 1.6.0", "PET-OMat-S 1.0.0", "dft-python", "dft-python", "simple-dftd3 1.7"], "r²SCAN+rVV10": {"core_hours": 3493.98, "card_hours": 2.83}, "rev-vdW-DF2": {"core_hours": 406.56}, "optB88-vdW": {"core_hours": 418.87}, "HSE06-D3(BJ)": {"core_hours": 4.04, "card_hours": 0.14}, "ωB97M-V": {"core_hours": 6.77, "card_hours": 0.16}, "searches, and other runs": {"core_hours": 1538.26, "card_hours": 0.21}}}